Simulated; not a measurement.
{"formula": "SrCaSn2", "space_group": "Pmc2_1", "property": "optical response and colour of a metal", "method": {"name": "r²SCAN", "program": "dft", "known_error": "In our tests on 21 metals, its reflectance near 633 nm missed the measured one by 4 percentage points in the median, but by 19 to 28 in copper, TiN and AuAl₂, and in an earlier test by 38 in VN."}, "notes": ["The spectrum is that of independent particles, without local fields or spin–orbit coupling. The free electrons' damping isn't calculated, but taken as 0.1 eV. The transitions between bands are smeared by 0.1 eV, and their lifetimes, which would smooth peaks and dips, are left out.", "A reflectance is a flat surface's at normal incidence, and the colour is that of its mirror reflection in daylight. They and ε are means over polarisations. The film is free-standing and has that mean ε, and the sunlight is AM1.5G. The sphere is far smaller than the wavelength, and a value for a range is a mean over photon energy. The dip is the lowest clear local minimum from 390 to 750 nm, and its place is only rough.", "The lowest plasmon is taken as the first energy at which ε₁ rises through zero with an ε₂ under 2, or under 5 if that zero is sharp. The strongest peak of energy loss can lie far higher. Over 8 eV ε₁ often grazes zero, so the plasmon can be many eV wide, and another zero could have counted. Its energy hasn't been tested against measurement."], "structure": {"cell": {"a": 4.449, "b": 6.368, "c": 9.236}, "sites": [["Sr", "2a", 0, 0.1281, 0], ["Ca", "2b", 0.5, 0.3716, 0.3599], ["Sn", "2a", 0, 0.3875, 0.6331], ["Sn", "2b", 0.5, 0.124, 0.726]], "relaxed_in": "r²SCAN", "starting_structure": "a calculated one from the Alexandria database"}, "values": {"unscreened_plasma_energy_of_free_electrons_eV": 2.05, "least_unscreened_plasma_energy_over_polarisations_eV": 1.58, "polarisation_of_plasmon_and_onset": "along c", "lowest_plasmon_eV": 11.65, "interband_onset_eV": null, "reflectance_percent": {"450 nm": 42, "550 nm": 48, "633 nm": 48, "650 nm": 46}, "permittivity_at_633_nm": {"ε1": 18, "ε2": 19}, "dip_in_reflectance": {"wavelength_nm": 460, "reflectance_percent": 42}, "interband_ε2": {"0.5 eV": 6.7, "0.75 eV": 7.2, "1 eV": 9.1, "1.25 eV": 8.4, "1.5 eV": 7.4, "2 eV": 21, "3 eV": 16, "5 eV": 5.5}, "colour_CIELAB": {"L*": 75, "a*": 0, "b*": 5, "C*": 5}, "sunlight_absorbed_by_an_opaque_piece_percent": 58, "daylight_through_a_10_nm_film_percent": 22, "width_of_hyperbolic_range_eV": 0.0, "absorption_of_a_small_sphere_in_water_um2_per_um3": {"400 to 700 nm": 12, "700 to 1350 nm": 3.9}, "mean_interband_ε2_from_800_to_2500_nm": 7.9}, "ground_state": {"method": "r²SCAN", "program": "dft", "energy_above_hull_meV_per_atom": 31, "magnetic_order": "none"}, "notes_on_the_results": {"notes": ["The free electrons' plasma energy is 2.05 eV (2.1 along a, 1.6 along b and 2.4 along c). The plasmon is given for light polarised along c, where the crystal conducts best. That polarisation's ε₁ first rises through zero at 0.62 eV, but with an ε₂ of 10 that is too damped to count as a plasmon. The lowest zero that is sharp, or has little loss, is the plasmon at 11.65 eV.", "Up to 8 eV, the mean ε₂ of the transitions between bands has local peaks of 10 at 1.1 eV, 24 at 2.1 eV and 16 at 3.1 eV. For light polarised along c, the ε₂ of the transitions between bands is already over 1 at 0.3 eV, the lowest energy that is looked at, so no onset is given. A clear window, in which it stays under 1 just above the plasmon, is looked for only where the plasmon lies under 5 eV.", "At 633 nm, by axis, ε is 30 + 26i along a, 13 + 17i along b and 10 + 14i along c. Depending on the polarisation, it reflects 55% along a, 46% along b and 42% along c, a contrast of 13 points.", "The absorption of a small sphere of it in water has no strong, clear peak between 0.5 and 5 eV, but rises to 92 μm² per μm³ by 5 eV. The sphere's plasmon needs ε₁ near −3.5 and a small ε₂.", "From 2.30 eV to 3.84 eV, ε₁ is negative for one polarisation and positive for another, and that is the widest of several such stretches. But to count as hyperbolic it has to be larger in size than ε₂ in both, and no such range is 0.05 eV wide. Within that stretch it comes nearest at 3.12 eV, where ε is −5.7 + 14i along a, 2.1 + 18i along b and 5.6 + 14i along c."]}, "run_times": {"this_property": ["r²SCAN single point with independent-particle optics (8 atoms, 240 k-points, 120-point k-mesh for the optics, 140 bands, k·p interpolation between the k-points): 1.8 min on 4 vCPUs (AMD EPYC)."]}}